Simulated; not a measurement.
{"material": "amorphous SiO₂/largely crystalline HfO₂ with an oxide layer of Pr", "family": "dipole layers between amorphous silica and largely crystalline hafnia", "design": {"dopant": "Pr", "codopant": null, "share": 50}, "added_cations_1e14_per_cm2": {"Pr": 7.26}, "method": "Learned potentials made this structure. NEP89 quenched the two films, and PET-MAD relaxed them, and then, with every mass set to 25 u, melted the middle of the stack at 5000 K, held it at 3200 K for 4.5 ps, cooled it to 1400 K in 9 ps and then to 100 K, and relaxed it. r²SCAN in our DFT code at 500 eV (PAW, Γ point, dipole correction) then relaxed it for up to 12 steps, towards 0.12 eV/Å. Atoms tagged 0 stayed where the potentials put them, and those tagged 2 moved as one body. The undoped stacks' and crystalline oxides' values were calculated beforehand in our DFT code, with the same PAW files. A threshold shift is the vacuum step of a blank, which is the same stack with a layer of HfO₂, less this stack's. The learned potential is poor for open 4f shells, so it melted La in place of Pr, and only the DFT relaxation tells the two apart. There Pr is trivalent, with its 4f electrons held in the core, so their levels are left out of the gap.", "check_against_measurements": "This method missed its check: for six elements, differences between mean shifts were 0.32 V off, where 0.25 was allowed and predicting no change gives 0.44. That supports a large change's direction, and not its size. The other quantities are unchecked. No measured shift was compared for Pr.", "limits": "There is no silicon channel, gate metal or fixed charge, and the layer was put at the interface by hand. The potentials have no explicit long-range electrostatics. PET-MAD's energies favour large dipoles more than r²SCAN's do, so it probably exaggerates differences between layers. The slab's free faces can set its gap. The melt's height is fixed by an assumed volume for each oxide, which the added thickness mostly repeats.", "note": "This is one small glass. Its step scatters from glass to glass by 0.6 to 1.2 V, depending on the layer, so only the mean of many is a prediction. A state's shares are as our DFT code divides it among the atoms, and another division would give other shares.", "caution": "Some of these results are doubtful; see the notes after them.", "zero_of_the_shifts": "The blank only adds HfO₂ to HfO₂, which should shift nothing, yet its vacuum step lies 0.26 ± 0.05 V from that of the stack with no layer, for an unknown cause. So the zero of these shifts is unsure by about that much, and those from the blank were mostly more negative than the measured ones.", "threshold_shift_of_all_cells_V": {"mean": -0.682, "standard_error": 0.071, "cells": 128, "mean_from_the_stack_with_no_layer": -0.417}, "r2SCAN": {"vacuum_step_hafnia_less_silica_eV": -0.823, "slab_gap_eV": 4.28, "highest_filled_state_shares": {"Si": 0.0, "O": 0.95, "Hf": 0.03, "Pr": 0.01}, "lowest_empty_state_shares": {"Si": 0.0, "O": 0.44, "Hf": 0.44, "Pr": 0.12}, "threshold_shift_V": -0.139, "largest_force_left_eV_per_angstrom": 0.075, "dopants": {"Pr": {"effective_coordination_number": 5.69, "oxygen_bond_angstrom": 2.425, "share_of_its_oxygens_on_Si": 0.28, "share_of_its_oxygens_on_Hf": 0.75}}, "Si_O_Si_bridges": 44, "oxygens_on_one_Si": 8, "O_O_bonds": 0}, "structure_from_the_learned_potentials": {"cell_angstrom": [10.5, 10.5, 29.0], "elements": "Si O Si O O Si Si O Si O O O O Si O Si O O O O Si O Si O O Si Si Si O O O O Si O O Si O O O Si O O O Si O Si O O O O O O O Si Si O O O O O O O Si Si Si O Si O O Si O O Hf Hf Hf Hf Hf O O O Hf Hf O Hf Hf O O O O O O Hf O O O O O O Hf Hf O Hf O O O O O O Hf O O O Hf O Hf O Hf Hf O O O O O Hf O Hf O O O O O Hf Hf O Hf Hf O O O O O O O O Pr O Pr O O O Pr O Pr O O O Pr O O Pr O O Pr Pr", "tags": "11110010100100000000010111100001010100101010001010110011000111111111001122212222211122112112121211111212111212122212112122121212122112212111212211111111111111111111", "positions_angstrom": [[6.994, 4.778, 8.926], [8.522, 8.506, 11.928], [0.828, 0.862, 11.622], [1.754, 5.266, 12.619], [0.617, 8.298, 5.601], [5.634, 7.336, 8.282], [4.025, 3.894, 9.787], [6.863, 6.361, 8.732], [10.07, 8.666, 11.629], [8.092, 10.269, 7.678], [0.619, 5.64, 5.737], [4.974, 8.014, 9.635], [3.835, 1.949, 5.111], [0.667, 4.243, 6.567], [4.625, 6.351, 7.456], [8.202, 0.136, 6.083], [4.425, 3.103, 7.352], [7.179, 9.641, 5.271], [0.771, 4.534, 8.166], [8.822, 2.155, 8.312], [4.677, 1.736, 8.191], [5.565, 4.262, 9.486], [8.435, 2.931, 6.945], [2.485, 8.733, 9.665], [7.151, 5.411, 12.745], [3.348, 5.41, 12.187], [3.701, 9.351, 13.644], [1.352, 7.004, 6.197], [7.817, 1.752, 5.96], [5.42, 7.312, 5.11], [9.778, 3.491, 6.245], [10.389, 8.76, 10.015], [3.579, 0.453, 5.754], [7.788, 3.007, 12.0], [2.006, 3.444, 6.134], [3.683, 8.204, 10.628], [9.753, 10.49, 5.603], [1.272, 7.04, 7.831], [3.468, 6.72, 11.274], [5.799, 8.831, 5.676], [3.831, 9.14, 11.968], [2.869, 7.014, 5.649], [1.946, 1.57, 12.513], [7.788, 0.97, 8.726], [6.238, 1.427, 8.515], [0.658, 9.84, 6.099], [8.066, 4.678, 10.122], [2.009, 0.063, 5.544], [0.825, 5.99, 10.255], [0.725, 9.852, 7.708], [7.945, 0.768, 10.327], [9.782, 9.167, 17.418], [3.978, 0.544, 7.332], [3.627, 3.347, 5.957], [0.448, 5.863, 11.813], [1.264, 0.498, 10.074], [5.976, 8.555, 7.269], [4.214, 4.76, 5.358], [7.401, 4.099, 7.468], [4.084, 5.347, 13.601], [0.323, 7.38, 12.332], [3.897, 2.268, 9.543], [8.112, 4.583, 11.764], [1.55, 5.731, 8.864], [8.439, 1.551, 11.714], [3.773, 4.043, 11.406], [1.101, 9.575, 9.294], [9.687, 4.928, 12.134], [4.566, 9.791, 5.193], [4.319, 6.324, 5.853], [0.319, 9.953, 12.298], [3.013, 5.012, 9.128], [7.004, 4.407, 22.359], [9.592, 2.654, 23.457], [4.341, 9.656, 23.45], [2.646, 3.823, 17.125], [9.594, 9.653, 23.455], [8.445, 0.907, 23.883], [5.595, 6.154, 21.874], [2.874, 6.156, 22.07], [1.758, 4.407, 22.361], [3.2, 6.797, 18.811], [6.82, 4.073, 20.222], [7.946, 2.533, 19.173], [9.591, 6.152, 23.456], [5.636, 4.409, 23.834], [1.598, 5.524, 18.001], [6.531, 0.136, 15.621], [0.385, 7.909, 23.823], [4.436, 0.996, 20.02], [3.977, 5.026, 16.329], [1.758, 7.907, 22.353], [5.734, 2.986, 15.029], [8.444, 4.407, 23.885], [1.967, 10.083, 17.433], [0.384, 4.402, 23.831], [10.099, 0.512, 15.566], [7.083, 0.94, 20.254], [5.706, 1.728, 16.53], [3.058, 0.88, 18.463], [1.682, 0.904, 20.104], [7.007, 7.902, 22.355], [3.044, 2.896, 18.955], [2.871, 2.659, 22.073], [4.782, 8.082, 19.136], [4.84, 0.034, 17.792], [9.474, 3.965, 19.323], [0.346, 2.649, 21.875], [0.622, 2.569, 19.646], [8.126, 6.152, 22.063], [1.604, 7.408, 19.95], [5.592, 2.665, 21.874], [7.008, 0.906, 22.355], [2.871, 9.657, 22.062], [5.783, 9.906, 19.65], [5.634, 0.908, 23.822], [8.358, 10.365, 16.511], [0.864, 9.474, 15.987], [8.445, 7.899, 23.883], [9.235, 6.776, 18.649], [8.12, 2.658, 22.068], [3.194, 7.91, 23.88], [9.519, 1.294, 19.466], [4.342, 2.658, 23.46], [3.621, 2.015, 16.579], [1.755, 0.906, 22.356], [8.01, 0.685, 12.981], [3.194, 0.905, 23.881], [0.343, 7.485, 15.794], [0.343, 9.658, 21.87], [5.635, 7.907, 23.826], [8.966, 7.044, 16.587], [4.828, 3.152, 19.941], [3.194, 4.41, 23.89], [4.343, 6.157, 23.459], [0.285, 5.814, 19.586], [5.594, 9.652, 21.867], [0.857, 2.642, 17.629], [3.258, 7.558, 16.985], [7.307, 9.755, 18.182], [0.35, 6.152, 21.876], [6.826, 6.69, 16.965], [0.385, 0.902, 23.829], [8.117, 9.654, 22.073], [3.398, 2.488, 13.882], [1.434, 4.348, 20.335], [7.014, 9.29, 13.316], [8.889, 5.186, 15.843], [10.028, 1.833, 11.57], [8.004, 1.936, 17.118], [9.983, 3.08, 15.818], [4.786, 8.259, 14.271], [5.366, 8.575, 16.575], [2.299, 9.021, 14.443], [1.654, 3.838, 15.334], [4.23, 0.34, 13.939], [6.222, 5.171, 14.863], [8.06, 8.551, 15.442], [5.916, 2.73, 18.323], [6.633, 6.258, 19.281], [7.185, 8.249, 20.293], [4.359, 5.181, 19.354], [2.384, 6.428, 15.151], [9.319, 9.444, 19.728]]}, "structure_after_r2SCAN": {"cell_angstrom": [10.5, 10.5, 29.0], "elements": "Si O Si O O Si Si O Si O O O O Si O Si O O O O Si O Si O O Si Si Si O O O O Si O O Si O O O Si O O O Si O Si O O O O O O O Si Si O O O O O O O Si Si Si O Si O O Si O O Hf Hf Hf Hf Hf O O O Hf Hf O Hf Hf O O O O O O Hf O O O O O O Hf Hf O Hf O O O O O O Hf O O O Hf O Hf O Hf Hf O O O O O Hf O Hf O O O O O Hf Hf O Hf Hf O O O O O O O O Pr O Pr O O O Pr O Pr O O O Pr O O Pr O O Pr Pr", "tags": "11110010100100000000010111100001010100101010001010110011000111111111001122212222211122112112121211111212111212122212112122121212122112212111212211111111111111111111", "positions_angstrom": [[6.994, 4.778, 8.911], [8.384, 8.426, 11.545], [0.746, 0.77, 11.63], [1.774, 5.352, 12.576], [0.617, 8.298, 5.601], [5.634, 7.336, 8.282], [4.013, 3.892, 9.712], [6.863, 6.361, 8.732], [9.951, 8.581, 11.469], [8.092, 10.269, 7.678], [0.619, 5.64, 5.737], [5.019, 8.043, 9.607], [3.835, 1.949, 5.111], [0.667, 4.243, 6.567], [4.625, 6.351, 7.456], [8.202, 0.136, 6.083], [4.425, 3.103, 7.352], [7.179, 9.641, 5.271], [0.771, 4.534, 8.166], [8.822, 2.155, 8.312], [4.677, 1.736, 8.191], [5.567, 4.259, 9.485], [8.435, 2.931, 6.945], [2.526, 8.759, 9.553], [7.195, 5.442, 12.574], [3.349, 5.438, 12.068], [3.767, 9.288, 13.472], [1.352, 7.004, 6.197], [7.817, 1.752, 5.96], [5.42, 7.312, 5.11], [9.778, 3.491, 6.245], [10.429, 8.658, 9.906], [3.579, 0.453, 5.754], [7.751, 2.979, 11.948], [2.006, 3.444, 6.134], [3.699, 8.23, 10.528], [9.753, 10.49, 5.603], [1.272, 7.04, 7.831], [3.453, 6.75, 11.162], [5.799, 8.831, 5.676], [3.921, 9.206, 11.8], [2.869, 7.014, 5.649], [1.869, 1.391, 12.559], [7.788, 0.97, 8.726], [6.238, 1.427, 8.515], [0.658, 9.84, 6.099], [8.118, 4.624, 10.042], [2.009, 0.063, 5.544], [0.858, 5.974, 10.238], [0.725, 9.852, 7.708], [7.939, 0.741, 10.315], [9.843, 8.953, 16.966], [3.978, 0.544, 7.332], [3.627, 3.347, 5.957], [0.42, 5.834, 11.774], [1.208, 0.457, 10.081], [5.976, 8.555, 7.269], [4.214, 4.76, 5.358], [7.401, 4.099, 7.468], [4.173, 5.338, 13.418], [0.125, 7.32, 12.272], [3.887, 2.258, 9.526], [8.148, 4.536, 11.676], [1.557, 5.732, 8.842], [8.406, 1.514, 11.712], [3.67, 4.032, 11.311], [1.107, 9.556, 9.266], [9.74, 4.789, 12.056], [4.566, 9.791, 5.193], [4.319, 6.324, 5.853], [0.148, 9.858, 12.212], [3.03, 5.016, 9.035], [7.157, 4.156, 21.879], [9.744, 2.403, 22.978], [4.494, 9.405, 22.97], [2.769, 3.611, 16.807], [9.746, 9.402, 22.975], [8.598, 0.656, 23.403], [5.748, 5.904, 21.394], [3.026, 5.905, 21.59], [1.91, 4.156, 21.882], [3.366, 6.565, 18.452], [6.959, 3.812, 19.74], [8.077, 2.288, 18.676], [9.744, 5.901, 22.977], [5.788, 4.158, 23.354], [1.749, 5.357, 17.553], [6.602, -0.155, 15.245], [0.538, 7.658, 23.344], [4.543, 0.73, 19.592], [4.145, 4.75, 16.012], [1.911, 7.656, 21.874], [5.788, 2.738, 14.619], [8.596, 4.156, 23.406], [2.014, 9.877, 16.984], [0.537, 4.151, 23.351], [10.189, 0.327, 15.145], [7.206, 0.707, 19.788], [5.729, 1.436, 16.066], [3.144, 0.617, 18.028], [1.786, 0.647, 19.655], [7.16, 7.65, 21.875], [3.149, 2.621, 18.571], [3.023, 2.408, 21.594], [4.971, 7.802, 18.776], [4.904, -0.245, 17.374], [9.594, 3.724, 18.875], [0.499, 2.398, 21.396], [0.72, 2.317, 19.202], [8.278, 5.902, 21.584], [1.737, 7.192, 19.537], [5.745, 2.414, 21.394], [7.161, 0.656, 21.876], [3.023, 9.406, 21.582], [5.902, 9.677, 19.21], [5.787, 0.657, 23.342], [8.453, 10.167, 16.073], [0.901, 9.267, 15.558], [8.597, 7.648, 23.403], [9.357, 6.537, 18.203], [8.273, 2.407, 21.589], [3.347, 7.659, 23.401], [9.628, 1.038, 18.978], [4.494, 2.407, 22.98], [3.675, 1.799, 16.188], [1.908, 0.655, 21.876], [7.982, 0.635, 12.961], [3.347, 0.654, 23.401], [0.401, 7.25, 15.402], [0.496, 9.407, 21.39], [5.788, 7.656, 23.347], [9.052, 6.783, 16.145], [4.962, 2.87, 19.485], [3.347, 4.159, 23.411], [4.496, 5.906, 22.98], [0.411, 5.584, 19.135], [5.746, 9.401, 21.387], [0.972, 2.435, 17.199], [3.45, 7.362, 16.668], [7.402, 9.536, 17.746], [0.503, 5.901, 21.397], [6.916, 6.391, 16.576], [0.537, 0.65, 23.35], [8.27, 9.403, 21.593], [3.492, 2.456, 13.66], [1.557, 4.112, 19.854], [6.939, 9.165, 13.028], [8.958, 4.911, 15.443], [9.996, 1.81, 11.596], [8.139, 1.709, 16.64], [10.131, 2.803, 15.342], [4.875, 8.177, 13.993], [5.566, 8.322, 16.237], [2.351, 8.804, 14.109], [1.805, 3.7, 14.98], [4.284, 0.258, 13.853], [6.297, 4.946, 14.656], [8.1, 8.297, 15.024], [6.02, 2.43, 17.852], [6.755, 6.006, 18.878], [7.374, 7.999, 19.836], [4.484, 4.899, 18.917], [2.457, 6.209, 14.97], [9.422, 9.193, 19.268]]}, "notes_on_the_results": {"known_limit": "Where our DFT code holds a lanthanide's 4f shell in the core, it uses pslibrary's PAW files with an added f projector. That projector was set by agreement with VASP, so a repeat in VASP isn't wholly independent. "}, "run_times": ["melt and quench of 2 cells with the learned potential PET-MAD, 64 runs (164 atoms): 1,977 to 4,476 s each on 4 vCPUs (AMD EPYC, Intel Xeon).", "r²SCAN relaxation in our DFT code, 128 runs (164 atoms): 141 to 1,120 s each on 16 vCPUs (AMD EPYC, Intel Xeon).", "HSE06 single point in our DFT code, 4 runs (164 atoms): 504 to 854 s each on 16 vCPUs (AMD EPYC, Intel Xeon)."]}